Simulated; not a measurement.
{"formula": "Th7Rh3", "space_group": "P6_3mc", "property": "relaxed structure and ground state", "method": {"name": "PBEsol", "program": "dft", "in_general": "The crystal is relaxed with density functional theory in a plane-wave PAW code, using PBEsol, a GGA functional, with spin. DFT starts from a learned potential's guess (PET-MAD or PET-OMat) where that lies near the starting structure, and from the starting structure too where the guess goes far. A few collinear magnetic orders are tried wherever a moment survives, and the relaxation keeps the starting symmetry unless such an order lowers it. All this is at 0 K, for perfectly ordered crystals, without zero-point energy, spin–orbit coupling, a Hubbard U or long-range dispersion forces."}, "notes": ["Thorium has no stable isotope, so this crystal is radioactive."], "values": {"volume_Å3_per_atom": 26.13, "density_g_per_cm3": 12.28, "formation_energy_eV_per_atom": -0.54, "band_gap_eV": 0.0, "magnetic_order": "none"}, "structure": {"cell": {"a": 9.875, "c": 6.189}, "sites": [["Th", "2b", "1/3", "2/3", 0], ["Th", "6c", 0.1276, 0.8724, 0.1782], ["Th", "6c", 0.4576, 0.5424, 0.4667], ["Rh", "6c", 0.1861, 0.8139, 0.7287]], "relaxed_in": "PBEsol", "starting_structure": "a measured one from the Crystallography Open Database", "before_relaxation": {"space_group": "P6_3mc", "cell": {"a": 10.028, "c": 6.293}, "sites": [["Th", "2b", "1/3", "2/3", 0], ["Th", "6c", 0.126, 0.874, 0.19], ["Th", "6c", 0.456, 0.544, 0.47], ["Rh", "6c", 0.185, 0.815, 0.75]]}}, "measured": ["Measured at an unlisted temperature: a = 10.028 Å and c = 6.293 Å (Ferro and Rambaldi, Acta Crystallographica 14, 1094, 1961; COD 2310902). The relaxed volume is 4.6% smaller. In the measured cell, the relaxed fractional coordinates put every atom within 0.07 Å of its measured place."], "notes_on_the_results": {"notes": ["Relaxed Th₇Rh₃: space group P6_3mc, 20 atoms in the primitive cell, 26.13 Å³ per atom, 12.28 g/cm³", "Neighbours: Th1 has 3 Rh at 3.03 Å and 12 Th at 3.58 to 3.93 Å. Th2 has 4 Rh (2 at 2.84, 1 at 2.96 and 1 at 3.55 Å) and 11 Th at 3.55 to 3.79 Å. Th3 has 4 Rh (2 at 2.85 and 2 at 3.51 Å, the nearest two 100° apart) and 11 Th at 3.42 to 3.93 Å. Rh has 9 Th (6 at 2.84 to 3.03 and 3 at 3.51 to 3.55 Å).", "Formation energy: −0.540 eV per atom, from fcc Th (space group Fm-3m) and fcc Rh (space group Fm-3m).", "Magnetism: no moments. No lower state came from starting with parallel or opposed spins.", "Band gap (PBEsol): none, so it is a metal. The density of states at the Fermi level, averaged over about 0.1 eV, is 1.11 per eV per atom."]}, "run_times": {"this_calculation": ["PBEsol single point, 11 runs (20 atoms): from 42 s (96 k-points, light settings) to 2.1 min (96 k-points, spin-polarised, light settings) on 4 vCPUs (AMD EPYC), summing to 14 min.", "PBEsol single point (20 atoms, 96 k-points, spin-polarised, light settings): 78 s on 16 vCPUs (AMD EPYC).", "PBEsol relaxation (20 atoms, 96 k-points, 7 steps): 39 s on 16 vCPUs (AMD EPYC).", "PBEsol single point with band energies (20 atoms, 112 k-points, bands at 72 k-points): 75 s on 16 vCPUs (Intel Xeon).", "Together these used 1.8 vCPU-hours."]}}